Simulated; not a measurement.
{"formula": "La8Bi3Sb3", "space_group": "C2", "property": "Bader charges", "method": {"name": "r²SCAN+rVV10, with Bader's analysis of the density", "program": "our DFT code", "known_error": "In our tests on over 100 crystals, our DFT code's and VASP's mean charges of an element differed by 0.01 e in the median, and by about 0.3 e at most, in perchlorates, where our DFT code's match a calculation with all the electrons."}, "notes": ["A Bader charge is not an oxidation state: in a salt it's usually smaller, and in an alloy it also counts how the atoms share the space.", "Our own script averages the atoms' charges, and gives any maximum of the density on a bond between two like atoms of a non-metal or metalloid to those atoms.", "Electrons between the atoms, as in an electride, count as an atom's unless the density has a maximum there.", "The values leave out spin–orbit coupling."], "caution": "The crystal's structure or ground state is in some doubt; see the notes after the results.", "structure": {"cell": {"a": 13.811, "b": 9.764, "c": 9.751, "beta": 134.88}, "sites": [["La", "4c", 0.0729, 0, 0.395], ["La", "4c", 0.0751, 0.3627, 0.2596], ["La", "4c", 0.1744, 0.6094, 0.7402], ["La", "4c", 0.1808, 0.7539, 0.1128], ["Bi", "2a", 0, 0.0605, 0], ["Bi", "4c", 0.2481, 0.4309, 0.1209], ["Sb", "2b", 0, 0.3029, 0.5], ["Sb", "4c", 0.1235, 0.6821, 0.3717]], "relaxed_in": "r²SCAN+rVV10", "starting_structure": "a calculated one from the Materials Project"}, "values": {"mean_charges_e": {"La": 1.3, "Bi": -1.67, "Sb": -1.79}, "mean_basin_volumes_Å3": {"La": 26.2, "Bi": 43.5, "Sb": 42.0}}, "ground_state": {"method": "r²SCAN+rVV10", "program": "our DFT code", "energy_above_hull_meV_per_atom": 13, "magnetic_order": "ferromagnetic", "kind_of_order_is_decided_in_this_method": false}, "notes_on_the_results": {"notes": ["The remaining notes are on the crystal's structure and ground state.", "The magnetic order is undecided, since the lowest states are too close to rank with confidence. DFT often gives a metal weak moments that the real one lacks, so this one's may not be real."]}, "run_times": {"this_property": ["Our DFT code, r²SCAN+rVV10 single point with Bader charges (14 atoms, 192 k-points, spin-polarised): 3.1 min on 16 vCPUs (AMD EPYC)."]}}